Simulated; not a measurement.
{"formula": "TiFeCoIn", "space_group": "F-43m", "property": "magnetic ground state among collinear orders", "method": {"name": "r²SCAN", "program": "dft", "known_error": "On metals of V to Ni other than oxides and halides in our tests, it told rightly whether a magnet has a net moment or is an antiferromagnet in 82 of 96, made strong magnets' net moments 14% too large on average, and gave moments to 13 of 22 that have no magnetic order. Its competing phases and elements may have used any of our builds. Put on one zero, their energies agreed within 0.13 meV per atom in nine of ten, but about one magnetic run in fifty ended in another state."}, "notes": ["The moments are spins alone, and a site's is that within a sphere whose radius is about 0.4 of its atom's shortest bond.", "r²SCAN puts the magnetic metals Cr, Fe and Co too low in energy beside many of their compounds, so one that has been made can seem unstable, most of all where that element is among its competing phases.", "Plain r²SCAN's moments in the antiferromagnetic metals that we tested were about right where the measured ones are large, but 1 to 2 μB too high where those are about 2 μB or less. Plain r²SCAN also gives moments, small or large, to many metals that have no magnetic order."], "caution": "Some of these results are doubtful; see the notes after them.", "values": {"magnetic_order": "antiferromagnetic", "kind_of_order_is_decided_in_this_method": true, "net_moment_μB_per_formula_unit": 0.0, "site_moments_μB": {"Fe": [2.3, -2.3], "Co": [1.44, -1.44]}, "list_of_orders": [{"order": "the ground state's order (spins opposed in 1/3 of the Co–Fe pairs at 3.07 Å and 2/3 of the Fe–Fe pairs at 4.35 Å)", "energy_meV_per_magnetic_atom": -86}, {"order": "Co opposed to Fe (spins opposed in all of the Co–Fe pairs at 3.07 Å and none of the Fe–Fe pairs at 4.35 Å) (1.6 μB on Fe)", "energy_meV_per_magnetic_atom": -17.9}, {"order": "spins opposed in 1/4 of the Co–Fe pairs at 3.07 Å and half of the Fe–Fe pairs at 4.35 Å", "energy_meV_per_magnetic_atom": -14.1}, {"order": "parallel spins on Fe and Co with Ti opposed", "energy_meV_per_magnetic_atom": 0}]}, "structure": {"cell": {"a": 6.125}, "sites": [["Ti", "4a", 0, 0, 0], ["Fe", "4c", 0.25, 0.25, 0.25], ["Co", "4d", 0.75, 0.75, 0.75], ["In", "4b", 0.5, 0.5, 0.5]], "relaxed_in": "r²SCAN", "starting_structure": "a calculated one from the Open Quantum Materials Database"}, "ground_state": {"method": "r²SCAN", "program": "dft", "energy_above_hull_meV_per_atom": 152}, "notes_on_the_results": {"notes": ["By their coarse meshes of k-points, the list's energies can be several meV off.", "Spins are opposed in 1/3 of the Co–Fe pairs at 3.06 Å and in 2/3 of the Co–Co pairs at 4.33 Å. The spins form alternating (100) layers, 3.1 Å apart.", "This is the lowest state found from ten collinear starts. The list's distances and energies, per Fe or Co atom, are from rougher runs with fewer k-points, on the structure relaxed from parallel spins. With the two compared states relaxed and with the full k-points, this state lies 92 meV per Fe or Co atom below the state whose large Fe and Co spins are parallel. The list leaves out further states, from −7.5 up.", "In its magnetic order, a distortion strains the crystal by up to 1.9%, which is averaged out in the structure that is given."]}}